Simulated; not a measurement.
{"formula": "BiOBr", "space_group": "P4/nmm", "property": "relaxed structure and ground state", "method": {"name": "r²SCAN+rVV10", "program": "dft", "spin_orbit_shift_from": {"band gap": "r²SCAN+rVV10+SOC", "formation energy": "r²SCAN+rVV10+SOC"}, "in_general": "The crystal is relaxed with density functional theory in a plane-wave PAW code, using r²SCAN+rVV10, with spin. That is r²SCAN, a meta-GGA functional, with the nonlocal rVV10 term for dispersion forces. DFT starts from a learned potential's guess (PET-MAD or PET-OMat) where that lies near the starting structure, and from the starting structure too where the guess goes far. A few collinear magnetic orders are tried wherever a moment survives, and the relaxation keeps the starting symmetry unless such an order lowers it. All this is at 0 K, for perfectly ordered crystals, without zero-point energy, spin–orbit coupling or a Hubbard U."}, "structure": {"origin_choice": 2, "cell": {"a": 3.919, "c": 8.161}, "sites": [["Bi", "2c", 0.25, 0.25, 0.1525], ["O", "2a", 0.75, 0.25, 0], ["Br", "2c", 0.25, 0.25, 0.6576]], "relaxed_in": "r²SCAN+rVV10", "starting_structure": "a measured one from the Crystallography Open Database", "before_relaxation": {"space_group": "P4/nmm", "origin_choice": 2, "cell": {"a": 3.916, "c": 8.077}, "sites": [["Bi", "2c", 0.25, 0.25, 0.154], ["O", "2a", 0.75, 0.25, 0], ["Br", "2c", 0.25, 0.25, 0.653]]}}, "values": {"volume_Å3_per_atom": 20.89, "density_g_per_cm3": 8.08, "formation_energy_eV_per_atom": -1.293, "cohesive_energy_eV_per_atom": 3.59, "band_gap_eV": 2.51, "least_direct_gap_eV": 2.74, "formation_energy_with_spin_orbit_eV_per_atom": -1.137, "band_gap_with_spin_orbit_eV": 2.17, "magnetic_order": "none"}, "measured": ["Measured at an unlisted temperature: a = 3.916 Å and c = 8.077 Å (Wyckoff, Crystal Structures, volume 1, 1963; COD 9009161). The relaxed volume is 1.2% larger. In the measured cell, the relaxed fractional coordinates put every atom within 0.04 Å of its measured place."], "notes_on_the_results": {"notes": ["Relaxed BiOBr: space group P4/nmm, 6 atoms in the primitive cell, 20.89 Å³ per atom, 8.08 g/cm³", "Neighbours: Bi has 4 O at 2.32 Å and 4 Br at 3.18 Å [BiO₄Br₄ square antiprism]. O has 4 Bi at 2.32 Å. Br has 4 Bi at 3.18 Å. The shortest Bi–Bi distance is 3.72 Å.", "The strongest bonds, judged by their lengths, form layers, and the shortest contact between those is Br–Br at 3.78 Å.", "Formation energy: −1.293 eV per atom, from rhombohedral Bi (space group R-3m), O₂ molecules and solid Br₂ (space group Cmce).", "Magnetism: no moments survive from a start with parallel spins.", "Band gap (r²SCAN+rVV10): 2.51 eV, indirect, from a point near k = (0.4, 0, 0.5) to Z. The least direct gap is 2.74 eV, at Z. Here k is in the reciprocal axes of the conventional cell.", "Band gap in r²SCAN+rVV10, with spin–orbit coupling: 2.17 eV, against 2.51 eV without it. With it the least direct gap is 2.34 eV.", "In r²SCAN+rVV10 the coupling raises the formation energy by 0.156 eV per atom, to −1.137."]}, "run_times": {"this_calculation": ["r²SCAN+rVV10 single point, 2 runs (6 atoms): 3 s (75 k-points) and 6 s (64 k-points, spin-polarised) on 4 vCPUs (AMD EPYC).", "r²SCAN+rVV10 relaxation, 2 runs (6 atoms): 7 s (294 k-points, 3 steps) and 8 s (64 k-points, 7 steps) on 4 vCPUs (AMD EPYC).", "r²SCAN+rVV10 single point with band energies, 2 runs (6 atoms, 64 k-points): 5 s (bands at 71 k-points) and 5 s (bands at 17 k-points) on 4 vCPUs.", "r²SCAN+rVV10+SOC single point with band energies (6 atoms, 75 k-points, bands at 13 k-points): 6 s on 4 vCPUs (AMD EPYC).", "r²SCAN+rVV10+SOC single point with band energies (6 atoms, 75 k-points, with a search for the band edges over many further k-points): 7 s on 16 vCPUs (AMD EPYC).", "Together these used 4.5 vCPU-minutes."]}}